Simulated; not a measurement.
{"material": "amorphous SiO₂/largely crystalline HfO₂ with an oxide layer of 75% Ga and 25% Sm", "family": "dipole layers between amorphous silica and largely crystalline hafnia", "design": {"dopant": "Ga", "codopant": "Sm", "share": 25}, "added_cations_1e14_per_cm2": {"Ga": 5.44, "Sm": 1.81}, "method": "Learned potentials made this structure. NEP89 quenched the two films, and PET-MAD relaxed them, and then, with every mass set to 25 u, melted the middle of the stack at 5000 K, held it at 3200 K for 4.5 ps, cooled it to 1400 K in 9 ps and then to 100 K, and relaxed it. r²SCAN in our DFT code at 500 eV (PAW, Γ point, dipole correction) then relaxed it for up to 12 steps, towards 0.12 eV/Å. Atoms tagged 0 stayed where the potentials put them, and those tagged 2 moved as one body. The undoped stacks' and crystalline oxides' values were calculated beforehand in our DFT code, with the same PAW files. A threshold shift is the vacuum step of a blank, which is the same stack with a layer of HfO₂, less this stack's. The learned potential is poor for open 4f shells, so it melted Y in place of Sm, and only the DFT relaxation tells the two apart. There Sm is trivalent, with its 4f electrons held in the core, so their levels are left out of the gap.", "check_against_measurements": "This method missed its check: for six elements, differences between mean shifts were 0.32 V off, where 0.25 was allowed and predicting no change gives 0.44. That supports a large change's direction, and not its size. The other quantities are unchecked. No measured shift was compared for Ga. No measured shift was compared for Sm.", "limits": "There is no silicon channel, gate metal or fixed charge, and the layer was put at the interface by hand. The potentials have no explicit long-range electrostatics. PET-MAD's energies favour large dipoles more than r²SCAN's do, so it probably exaggerates differences between layers. The slab's free faces can set its gap. The melt's height is fixed by an assumed volume for each oxide, which the added thickness mostly repeats.", "note": "This is one small glass. Its step scatters from glass to glass by 0.6 to 1.2 V, depending on the layer, so only the mean of many is a prediction. A state's shares are as our DFT code divides it among the atoms, and another division would give other shares.", "caution": "Some of these results are doubtful; see the notes after them.", "zero_of_the_shifts": "The blank only adds HfO₂ to HfO₂, which should shift nothing, yet its vacuum step lies 0.26 ± 0.05 V from that of the stack with no layer, for an unknown cause. So the zero of these shifts is unsure by about that much, and those from the blank were mostly more negative than the measured ones. This layer's mean shift is negative from the blank and positive from the stack with no layer, so the calculation doesn't show which way it moves a threshold.", "threshold_shift_of_all_cells_V": {"mean": -0.118, "standard_error": 0.086, "cells": 127, "mean_from_the_stack_with_no_layer": 0.145}, "r2SCAN": {"vacuum_step_hafnia_less_silica_eV": 0.833, "slab_gap_eV": 2.861, "highest_filled_state_shares": {"O": 0.96, "Si": 0.0, "Hf": 0.04, "Ga": 0.0, "Sm": 0.0}, "lowest_empty_state_shares": {"O": 0.59, "Si": 0.08, "Hf": 0.11, "Ga": 0.2, "Sm": 0.03}, "threshold_shift_V": -1.717, "largest_force_left_eV_per_angstrom": 0.082, "dopants": {"Ga": {"effective_coordination_number": 4.01, "oxygen_bond_angstrom": 1.856, "share_of_its_oxygens_on_Si": 0.35, "share_of_its_oxygens_on_Hf": 0.65}, "Sm": {"effective_coordination_number": 4.51, "oxygen_bond_angstrom": 2.306, "share_of_its_oxygens_on_Si": 0.45, "share_of_its_oxygens_on_Hf": 0.64}}, "Si_O_Si_bridges": 42, "oxygens_on_one_Si": 12, "O_O_bonds": 0}, "structure_from_the_learned_potentials": {"cell_angstrom": [10.5, 10.5, 29.0], "elements": "O Si O O O O Si O O O Si O O Si O O Si Si Si O O Si O O O Si Si O Si O O O Si O O Si Si O O Si O Si O Si O O O O Si Si O O Si O O Si O O Si O O O O O O O Si O O O Si O O O Hf O O O O O Hf O O Hf O O Hf O O O Hf O O O Hf O O O Hf O Hf O O O O O O O O O O O Hf O O Hf Hf Hf O O Hf O O Hf Hf Hf Hf Hf Hf Hf O O O Hf Hf Hf O O O O O O Hf O Ga Ga O O O O O O Sm O Sm O Ga Ga O O O Ga Ga O", "tags": "01001000101100110111010010110011010010011000100000010010000101110110111111221222111211221221211221211122211212222211212222212122211111112111121211111111111111111111", "positions_angstrom": [[7.891, 5.193, 6.558], [9.223, 2.263, 10.878], [6.822, 0.282, 8.288], [1.609, 0.13, 8.238], [3.062, 8.672, 12.684], [0.536, 1.276, 6.117], [8.693, 3.921, 7.222], [8.406, 7.182, 8.259], [1.137, 6.855, 12.887], [0.491, 7.145, 8.152], [8.678, 5.069, 10.153], [7.908, 1.793, 10.064], [2.058, 3.404, 5.608], [9.74, 7.282, 9.198], [9.922, 6.073, 10.245], [6.817, 8.622, 10.154], [4.563, 2.6, 8.496], [2.488, 7.313, 12.054], [3.837, 4.612, 11.716], [7.343, 5.864, 10.565], [5.439, 8.671, 7.991], [10.189, 7.113, 13.62], [3.94, 5.146, 5.469], [1.858, 6.798, 5.878], [3.467, 4.899, 10.137], [4.308, 0.776, 6.168], [6.377, 7.207, 10.858], [9.505, 5.785, 14.237], [6.03, 9.64, 9.142], [7.02, 7.79, 6.085], [3.453, 6.033, 12.498], [4.008, 0.833, 12.158], [7.302, 1.797, 8.554], [9.601, 8.643, 10.042], [4.41, 7.724, 5.723], [0.564, 7.515, 6.555], [9.368, 9.098, 11.596], [9.622, 7.086, 5.927], [4.414, 2.258, 5.419], [3.767, 0.914, 10.563], [10.484, 8.263, 14.812], [1.221, 1.483, 9.04], [6.127, 2.892, 8.594], [3.434, 6.524, 6.205], [4.208, 2.387, 10.044], [3.928, 3.719, 7.542], [5.436, 10.142, 5.81], [4.317, 1.161, 7.76], [8.194, 6.815, 6.679], [3.628, 3.622, 5.953], [8.135, 2.38, 7.27], [1.713, 4.903, 17.942], [0.884, 2.815, 6.537], [3.536, 6.479, 7.815], [10.364, 1.902, 9.802], [1.424, 10.497, 6.616], [8.848, 4.271, 8.783], [2.868, 0.084, 5.88], [5.616, 8.594, 6.374], [8.868, 3.884, 11.251], [0.703, 9.109, 6.298], [5.38, 4.21, 12.13], [3.061, 3.447, 12.518], [4.765, 10.278, 9.969], [10.112, 3.799, 6.449], [2.176, 1.056, 10.32], [3.583, 6.41, 9.479], [1.507, 2.741, 8.053], [5.013, 6.882, 10.063], [8.127, 10.095, 11.872], [0.837, 8.338, 16.277], [2.481, 7.277, 10.4], [1.915, 7.137, 16.292], [8.097, 2.882, 18.573], [10.117, 0.709, 22.051], [8.369, 10.093, 21.764], [10.055, 10.35, 19.555], [6.617, 9.771, 23.576], [8.368, 7.37, 21.572], [8.364, 2.12, 21.565], [8.233, 1.005, 19.004], [10.42, 3.609, 19.261], [3.886, 0.939, 14.673], [4.866, 8.624, 23.154], [4.72, 7.633, 18.457], [9.434, 4.951, 17.063], [1.365, 8.625, 23.157], [1.365, 4.847, 21.767], [6.614, 2.052, 13.292], [4.866, 10.094, 21.762], [8.366, 3.371, 23.151], [4.083, 5.456, 17.003], [8.367, 4.845, 21.765], [6.369, 7.23, 12.459], [2.994, 6.778, 18.231], [3.117, 2.078, 23.521], [3.121, 7.33, 23.529], [7.056, 5.616, 17.493], [6.616, 5.958, 22.056], [7.866, 8.139, 18.769], [4.575, 2.465, 13.488], [3.04, 0.392, 19.959], [4.864, 4.846, 21.766], [6.613, 7.33, 23.524], [6.615, 2.079, 23.519], [7.664, 7.493, 15.439], [9.911, 6.202, 19.774], [4.862, 7.371, 21.569], [4.567, 3.819, 14.928], [4.864, 2.12, 21.565], [10.112, 2.077, 23.524], [1.366, 10.095, 21.764], [3.116, 0.709, 22.05], [1.363, 7.373, 21.575], [3.349, 0.798, 17.575], [8.503, 4.774, 19.028], [8.368, 8.623, 23.155], [9.712, 8.139, 19.289], [3.115, 9.771, 23.577], [1.362, 2.122, 21.567], [4.865, 3.371, 23.151], [10.118, 9.77, 23.58], [10.113, 7.328, 23.533], [1.632, 10.423, 18.673], [10.116, 5.961, 22.059], [1.791, 4.116, 19.833], [1.364, 3.373, 23.153], [6.618, 0.708, 22.049], [3.115, 5.961, 22.058], [2.229, 1.297, 15.974], [6.884, 5.702, 19.939], [1.521, 8.387, 18.721], [5.436, 2.703, 17.672], [5.64, 4.299, 16.633], [4.554, 1.608, 19.106], [0.44, 3.624, 17.217], [6.615, 4.519, 23.579], [2.893, 5.838, 19.966], [6.445, 0.787, 19.779], [9.504, 1.893, 12.403], [9.055, 0.258, 14.506], [10.115, 4.518, 23.581], [8.448, 9.356, 15.852], [3.114, 4.519, 23.581], [6.381, 7.023, 18.742], [8.312, 5.78, 15.83], [1.511, 0.67, 14.064], [7.151, 4.517, 15.102], [6.734, 9.623, 14.508], [3.304, 3.037, 19.494], [1.684, 3.194, 15.678], [4.723, 7.084, 14.833], [3.224, 5.707, 14.966], [0.256, 9.783, 12.043], [7.34, 4.241, 13.018], [0.817, 1.588, 17.576], [2.998, 10.325, 13.368], [6.188, 7.846, 14.211], [9.171, 7.768, 12.547], [8.056, 0.113, 17.272], [9.926, 8.312, 17.17], [7.478, 0.412, 13.375], [10.409, 0.56, 13.273], [1.468, 9.822, 16.455]]}, "structure_after_r2SCAN": {"cell_angstrom": [10.5, 10.5, 29.0], "elements": "O Si O O O O Si O O O Si O O Si O O Si Si Si O O Si O O O Si Si O Si O O O Si O O Si Si O O Si O Si O Si O O O O Si Si O O Si O O Si O O Si O O O O O O O Si O O O Si O O O Hf O O O O O Hf O O Hf O O Hf O O O Hf O O O Hf O O O Hf O Hf O O O O O O O O O O O Hf O O Hf Hf Hf O O Hf O O Hf Hf Hf Hf Hf Hf Hf O O O Hf Hf Hf O O O O O O Hf O Ga Ga O O O O O O Sm O Sm O Ga Ga O O O Ga Ga O", "tags": "01001000101100110111010010110011010010011000100000010010000101110110111111221222111211221221211221211122211212222211212222212122211111112111121211111111111111111111", "positions_angstrom": [[7.891, 5.193, 6.558], [9.234, 2.253, 10.871], [6.822, 0.282, 8.288], [1.609, 0.13, 8.238], [3.016, 8.641, 12.658], [0.536, 1.276, 6.117], [8.693, 3.921, 7.222], [8.406, 7.182, 8.259], [1.061, 6.836, 12.8], [0.491, 7.145, 8.152], [8.704, 5.063, 10.152], [7.905, 1.817, 10.056], [2.058, 3.404, 5.608], [9.74, 7.282, 9.198], [9.935, 6.08, 10.242], [6.792, 8.601, 10.152], [4.563, 2.6, 8.496], [2.438, 7.291, 12.02], [3.775, 4.574, 11.673], [7.359, 5.847, 10.549], [5.439, 8.671, 7.991], [10.113, 7.116, 13.529], [3.94, 5.146, 5.469], [1.858, 6.798, 5.878], [3.409, 4.87, 10.089], [4.308, 0.776, 6.168], [6.361, 7.173, 10.845], [9.374, 5.792, 14.09], [6.03, 9.64, 9.142], [7.02, 7.79, 6.085], [3.377, 5.995, 12.432], [4.001, 0.777, 12.126], [7.302, 1.797, 8.554], [9.589, 8.671, 9.98], [4.41, 7.724, 5.723], [0.564, 7.515, 6.555], [9.336, 9.132, 11.531], [9.622, 7.086, 5.927], [4.414, 2.258, 5.419], [3.756, 0.897, 10.546], [10.417, 8.238, 14.727], [1.221, 1.483, 9.04], [6.127, 2.892, 8.594], [3.434, 6.524, 6.205], [4.208, 2.371, 10.038], [3.928, 3.719, 7.542], [5.436, 10.142, 5.81], [4.317, 1.161, 7.76], [8.194, 6.815, 6.679], [3.628, 3.622, 5.953], [8.135, 2.38, 7.27], [1.675, 4.872, 17.794], [0.884, 2.815, 6.537], [3.536, 6.479, 7.815], [10.34, 1.87, 9.757], [1.424, 10.497, 6.616], [8.848, 4.271, 8.783], [2.868, 0.084, 5.88], [5.616, 8.594, 6.374], [8.928, 3.875, 11.224], [0.703, 9.109, 6.298], [5.316, 4.189, 12.043], [3.021, 3.415, 12.503], [4.75, 10.265, 9.939], [10.112, 3.799, 6.449], [2.169, 1.071, 10.314], [3.564, 6.39, 9.473], [1.507, 2.741, 8.053], [5.017, 6.822, 10.03], [8.104, 10.138, 11.799], [0.777, 8.327, 16.203], [2.474, 7.281, 10.361], [1.841, 7.118, 16.201], [8.06, 2.935, 18.391], [10.137, 0.686, 21.89], [8.389, 10.07, 21.604], [10.061, 10.371, 19.449], [6.637, 9.748, 23.415], [8.388, 7.346, 21.411], [8.384, 2.096, 21.404], [8.258, 1.086, 18.918], [10.396, 3.592, 19.134], [3.886, 0.9, 14.622], [4.886, 8.6, 22.992], [4.681, 7.65, 18.317], [9.429, 4.995, 16.949], [1.386, 8.602, 22.996], [1.385, 4.823, 21.606], [6.598, 2.044, 13.206], [4.886, 10.071, 21.601], [8.386, 3.347, 22.99], [4.061, 5.399, 16.958], [8.387, 4.821, 21.604], [6.348, 7.152, 12.442], [2.963, 6.775, 18.119], [3.137, 2.055, 23.36], [3.141, 7.306, 23.368], [7.029, 5.633, 17.407], [6.636, 5.935, 21.895], [7.821, 8.151, 18.646], [4.585, 2.42, 13.441], [3.059, 0.339, 19.816], [4.884, 4.822, 21.605], [6.633, 7.307, 23.363], [6.635, 2.055, 23.358], [7.593, 7.487, 15.384], [9.9, 6.213, 19.616], [4.882, 7.347, 21.408], [4.585, 3.729, 14.89], [4.884, 2.096, 21.404], [10.133, 2.054, 23.363], [1.386, 10.072, 21.603], [3.136, 0.686, 21.889], [1.383, 7.349, 21.414], [3.33, 0.766, 17.45], [8.482, 4.803, 18.921], [8.388, 8.599, 22.994], [9.649, 8.152, 19.228], [3.135, 9.748, 23.416], [1.383, 2.099, 21.406], [4.885, 3.347, 22.99], [10.138, 9.746, 23.419], [10.134, 7.304, 23.372], [1.609, 10.401, 18.571], [10.136, 5.937, 21.898], [1.786, 4.075, 19.686], [1.384, 3.349, 22.992], [6.638, 0.684, 21.888], [3.135, 5.937, 21.897], [2.2, 1.29, 15.903], [6.854, 5.704, 19.809], [1.478, 8.378, 18.595], [5.427, 2.636, 17.564], [5.626, 4.262, 16.596], [4.559, 1.559, 19.0], [0.38, 3.613, 17.102], [6.635, 4.495, 23.418], [2.904, 5.788, 19.807], [6.481, 0.798, 19.653], [9.545, 1.89, 12.38], [9.005, 0.234, 14.456], [10.135, 4.494, 23.42], [8.384, 9.35, 15.823], [3.134, 4.495, 23.42], [6.333, 7.042, 18.639], [8.242, 5.796, 15.793], [1.503, 0.665, 13.989], [7.149, 4.457, 15.106], [6.669, 9.601, 14.431], [3.284, 2.984, 19.335], [1.667, 3.211, 15.566], [4.657, 6.962, 14.744], [3.063, 5.522, 14.914], [0.228, 9.791, 11.982], [7.326, 4.376, 12.976], [0.791, 1.586, 17.46], [2.993, 10.287, 13.356], [6.091, 7.82, 14.197], [9.117, 7.792, 12.445], [8.054, 0.149, 17.201], [9.865, 8.319, 17.084], [7.43, 0.398, 13.331], [10.384, 0.527, 13.257], [1.411, 9.813, 16.341]]}, "notes_on_the_results": {"known_limit": "Where our DFT code holds a lanthanide's 4f shell in the core, it uses pslibrary's PAW files with an added f projector. That projector was set by agreement with VASP, so a repeat in VASP isn't wholly independent. "}, "run_times": ["melt and quench of 2 cells with the learned potential PET-MAD, 64 runs (164 atoms): 2,119 to 5,181 s each on 4 vCPUs (AMD EPYC, Intel Xeon).", "r²SCAN relaxation in our DFT code, 128 runs (164 atoms): 123 to 855 s each on 16 vCPUs (AMD EPYC, Intel Xeon).", "HSE06 single point in our DFT code, 4 runs (164 atoms): 440 to 937 s each on 16 vCPUs (AMD EPYC, Intel Xeon)."]}